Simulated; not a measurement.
{"film": "amorphous In–Ga–Zn oxide (In:Ga:Zn = 1:4:1)", "defect": "an oxygen vacancy", "series": "Oxygen vacancies in amorphous In–Ga–Zn oxide (In:Ga:Zn = 1:4:1), from site to site", "method": "Plane-wave PAW DFT in our DFT code, at the one k-point (¼, ¼, ¼) and at the film's own fixed lattice. r²SCAN found the structures, with the middle of a smooth cutoff at 330 eV in the searches and then at 540 eV. HSE06, DD-PBE0 and HISS are single points at those structures, at 510 eV. DD-PBE0 has 1/ε∞ = 0.294 of exact exchange, by the film's calculated ε∞, and HISS is a double range-separated hybrid. An even number of electrons was relaxed without spin, and then tested for a lower magnetic state in r²SCAN, but in the hybrids only at saddles with a narrow gap. \"HSE06, relaxed\" is no single point, but has each structure converged again in HSE06. At each charge DFT relaxed starting structures about the site, and for a full shell that stayed there a learned potential proposed more. The lowest form at the site was taken, which needn't be the lowest in the cell. Where hops were searched, it then settled, step by step, into any lower minimum that it reaches with its electrons kept, either over less than 0.2 eV or, if that minimum is no hop away, by a way no higher than its lowest hop. Values are for the settled form unless they say otherwise. A vacancy lies at that O site of the perfect film which is left over when all O are matched to those by the least movement, so it can move while trapped electrons stay on some of the same metals. An ionised one often settles at another site, and its main level then includes that move. Annealing, which wasn't done, would let an ionised one find lower sites and the glass close up further about it, and so raise its levels. A formation energy has the Fermi level at the conduction edge, counts O from ½O₂ and H from ½H₂ at rest, and has Kumagai and Oba's correction for a charge's images. A level (q/q′) is the Fermi level at which those charges tie. Levels are counted from the same method's conduction edge in the perfect cell, with its atoms at rest, so a negative one is in the gap and a positive one in the band. That edge is at Γ, from a 2×2×2 mesh. Electrons that spread over more than a quarter of the atoms are the band's, and give no value. Atoms' shares and charges, lengths and harmonic wavenumbers are r²SCAN's. A free energy adds the ideal gas and three modes for each atom that comes or goes, and no other change in the film's vibrations or edges. To see whether the glass itself had relaxed, each full shell's form was undone, with any missing O put back in the best of up to 25 holes. A form one hop away wasn't, and may include such a gain. It's the end of one of the lowest few hops, and others may end lower. In, Ga and Zn count as bonded to O within 2.65, 2.35 and 2.5 Å, and to H within 2.45, 2.2 and 2.25. A bond to O is broken or made if it passes that by 0.15 Å on both sides. Coordinates are in Å from the O, the vacant site, the H or the middle of two H.", "film's_making": "The film is modelled by 8 cubic, periodic and stoichiometric cells of 174 atoms, with no surface and no hydrogen of their own. A learned potential cooled each from a melt, at 10 K/ps from 1,900 to 700 K, at no pressure. r²SCAN relaxed the cells to zero pressure, though a cube keeps a shear stress of about 1 GPa, and aged them: it put a vacancy (neutral, and +2) or a proton at each O, or a hydride beside each metal atom, relaxed, undid that and relaxed again, and kept any form that was over 0.04 eV lower with no O–O or metal–metal bond. A wider search can still find lower ones. A sputtered or ALD film isn't made so, and its structure may differ.", "known_errors": "At 34 sites r²SCAN's search was repeated with twice the effort and another seed. Of their 60 forms, 49 kept their energy within 0.05 eV. Seven came out lower, by up to 0.4 eV (about 30% of r²SCAN's gap), and four higher, by up to 0.75. Forms in five compositions were relaxed again in cells eight times as large, in r²SCAN at the lower cutoff and with no new search. Some bare vacancies then gave their electrons to the band, and fell by 0.4 to 1.5 eV (30% of r²SCAN's gap or more), so the small cell can hold forms that a film wouldn't. They were all three neutral ones whose filled level lay within 0.3 eV of the conduction edge, three of 13 from there to 0.7, and seven of nine at +1 within 0.6, but none of 13 deeper forms. With electrons kept at the defect, 39 levels moved by 0.05 eV (root mean square; 4% of that gap), and 81 formation energies by 0.06, but 20 others, in which more than five atoms move over 0.5 Å, by 0.18 (15%). At the same structures, 16 r²SCAN levels differed in VASP by 0.04 eV, and 40 formation energies by 0.07 (root mean squares; 3 and 5% of the gap). From each method's conduction edge, 29 levels lay on average 0.57 eV higher in r²SCAN than in the RPA with G₀W₀'s edge, and 0.40 higher in HSE06 (19 and 14% of G₀W₀'s gap). DD-PBE0's and HISS's differed from the RPA's by 2 and 5% of it (root mean squares), though their gaps are 17% wider. Where the ionised vacancy barely stays at its site, how far it settles depends on the search. ", "lab_check": "We found no measured thermodynamic level or formation energy of this defect in an amorphous film, so those and their trends with composition are unchecked. In crystalline ZnO, each method makes the vacancy deep, with no stable +1 charge, as is observed. Its filled level's depth there was 32% (1.0 eV) less than its absorption peak's energy in HSE06, which misses our bar of 0.8 eV, and 9 to 11% less in DD-PBE0 and HISS. With no bar set, 53 neutral vacancies' filled levels in amorphous InGaZnO₄ were compared with the mean optical depths of states in two sorts of transistor, which were put down to vacancies only by comparison with DFT. On average HSE06's were 17 and 31% too shallow, DD-PBE0's 36 and 13% too deep, and HISS's within 15%. HSE06's gap of amorphous InGaZnO₄ is 21% under measured ones, and DD-PBE0's and HISS's are 8 to 9% over.", "cell": {"atoms": "In12 Ga48 Zn12 O102", "side_Å": 12.91, "film's_density_g/cm³": 5.53}, "site": "cell 1, site 158 (InGa2), an O that was chosen at random, apart from its cell's others", "that_O_in_the_perfect_film": {"its_metals_(and_how_many_O_each_has)": "Ga at 1.83 Å (4 O), Ga at 1.87 Å (5 O), In at 2.25 Å (6 O)", "Bader_charge_e": -1.32, "electron's_potential_energy_over_the_mean_at_O_eV": 0.14, "atoms_within_3.5_Å_xyz": "O 0.00 0.00 0.00; Ga 1.74 0.35 -0.46; Ga -1.64 -0.34 -0.84; In -0.55 -0.13 2.18; O -2.13 -1.07 1.12; O 1.81 0.33 -2.31; O -0.59 2.90 0.33; O 0.97 1.30 2.50; O 2.86 -0.24 0.88; O 2.22 2.09 0.00; Ga 0.97 2.68 1.26; O -2.97 0.96 -0.28; O -1.82 0.55 -2.57; O -2.05 -2.08 -1.39; O 0.74 -1.68 2.68; O 0.78 -2.72 -1.77; Ga -2.28 2.37 0.75; O -2.09 1.40 2.36"}, "cell's_gap_eV": {"r²SCAN": 2.08, "HSE06": 3.2, "DD-PBE0": 4.34, "HISS": 4.18, "HSE06, relaxed": 3.25}, "calculated_static_permittivity_in_the_correction": 11.9, "charges": [{"charge": "+2", "starting_structures": "29, of which 4 went to another place or bonding", "film's_change": {"furthest_move": "Ga by 1.15 Å", "move_over_0.5_Å": "2 Ga", "bonds_made": "1 Ga–O"}, "atoms_within_3.5_Å_xyz": "O -1.93 -0.94 0.91; Ga -2.19 -0.42 -1.01; In -0.66 -0.16 2.42; O -0.49 2.70 0.21; O 0.94 1.16 2.40; Ga 1.13 2.44 1.08; O 1.75 0.36 -2.30; Ga 2.82 0.09 -0.75; O 2.42 1.87 -0.17; O 2.99 -0.28 1.02; O 0.77 -2.66 -1.70; O 0.67 -1.74 2.69; O -3.10 1.03 -0.28; Ga -2.23 2.39 0.71; O -2.03 0.53 -2.61; O -2.21 -2.18 -1.44; O -2.16 1.39 2.33", "formation_energy_eV": {"r²SCAN": 4.5, "HSE06": 4.86, "DD-PBE0": 5.92, "HISS": 6.1, "HSE06, relaxed": 4.94}, "of_which_the_images'_correction_in_r²SCAN_eV": 0.49, "a_lower_form_one_hop_away": {"hop": "the vacancy moves", "barrier_in_r²SCAN_eV": 0.36, "formation_energy_eV": {"r²SCAN": 4.07, "HSE06": 4.42, "DD-PBE0": 5.52, "HISS": 5.77, "HSE06, relaxed": 4.49}}}, {"charge": "+1", "starting_structures": "4, of which 3 gave electrons to the conduction band", "trapped_electrons": {"of_the_highest_filled_level": "Ga with 3 O has 39% (and gains 0.59 e), Ga with 4 O has 6% (and gains 0.11 e)", "closest_of_those_metals": "Ga–Ga at 3.68 Å, against 3.46 in the perfect film"}, "film's_change": {"furthest_move": "Zn by 0.82 Å", "move_over_0.5_Å": "1 Zn", "bonds_broken": "1 Zn–O", "bonds_made": "1 Zn–O"}, "trapped_electrons'_Kohn–Sham_level_eV": {"r²SCAN": -1.32, "HSE06": -1.95, "DD-PBE0": -2.98, "HISS": -2.61, "HSE06, relaxed": -1.95}, "formation_energy_eV": {"r²SCAN": 5.26, "HSE06": 5.44, "DD-PBE0": 6.03, "HISS": 6.34, "HSE06, relaxed": 5.48}, "of_which_the_images'_correction_in_r²SCAN_eV": 0.14}, {"charge": "0", "starting_structures": "30, of which 5 gave electrons to the conduction band", "trapped_electrons": {"of_the_highest_filled_level": "Ga with 3 O has 22% (and gains 0.79 e), Ga with 4 O has 15% (and gains 0.46 e)", "closest_of_those_metals": "Ga–Ga at 2.67 Å, against 3.46 in the perfect film"}, "film's_change": {"furthest_move": "Zn by 0.97 Å", "move_over_0.5_Å": "1 Zn and 1 Ga", "bonds_broken": "1 Zn–O", "bonds_made": "1 Zn–O"}, "atoms_within_3.5_Å_xyz": "Ga 1.16 0.32 -0.53; Ga -1.42 -0.26 -0.82; O -1.97 -0.97 1.11; In -0.62 -0.08 2.47; O 2.51 -0.37 0.63; O 2.16 1.96 -0.07; O -0.50 2.86 0.37; O 1.79 0.33 -2.33; O 0.97 1.27 2.56; O -2.86 1.01 -0.26; O -1.95 -2.02 -1.34; Ga 1.08 2.64 1.30; O -1.83 0.54 -2.58; O 0.65 -1.71 2.68; O 0.82 -2.69 -1.72; Ga -2.23 2.42 0.78; Ga 2.31 -1.67 1.87", "trapped_electrons'_Kohn–Sham_level_eV": {"r²SCAN": -1.71, "HSE06": -2.46, "DD-PBE0": -3.5, "HISS": -3.15, "HSE06, relaxed": -2.5}, "formation_energy_eV": {"r²SCAN": 4.15, "HSE06": 4.01, "DD-PBE0": 4.12, "HISS": 4.49, "HSE06, relaxed": 4.01}, "a_lower_form_one_hop_away": {"hop": "the vacancy moves", "barrier_in_r²SCAN_eV": 2.47, "formation_energy_eV": {"r²SCAN": 3.85, "HSE06": 3.78, "DD-PBE0": 3.89, "HISS": 4.26, "HSE06, relaxed": 3.77}}}], "level_(+2/0)_from_the_conduction_edge_eV": {"r²SCAN": -0.18, "HSE06": -0.42, "DD-PBE0": -0.9, "HISS": -0.8, "HSE06, relaxed": -0.46}, "that_level_with_the_lower_forms_one_hop_away_eV": {"r²SCAN": -0.11, "HSE06": -0.32, "DD-PBE0": -0.81, "HISS": -0.75, "HSE06, relaxed": -0.36}, "stable_charge_at_the_conduction_edge,_before_any_hop": {"r²SCAN": "0", "HSE06": "0", "DD-PBE0": "0", "HISS": "0", "HSE06, relaxed": "0"}, "those_methods_agree_on_it": true, "levels_with_every_charge_at_the_chosen_site_eV": {"(+2/+1)": {"r²SCAN": 0.76, "HSE06": 0.58, "DD-PBE0": 0.11, "HISS": 0.24, "HSE06, relaxed": 0.54}, "(+1/0)": {"r²SCAN": -1.11, "HSE06": -1.43, "DD-PBE0": -1.91, "HISS": -1.85, "HSE06, relaxed": -1.47}}, "correlation_energy_U_there,_the_second_electron's_level_less_the_first's_eV": {"r²SCAN": -1.87, "HSE06": -2.0, "DD-PBE0": -2.02, "HISS": -2.08, "HSE06, relaxed": -2.01}, "note_on_the_runs": "A run of rough relaxations has up to four, with the time of all and the steps of the longest.", "run_times": ["rough r²SCAN relaxations of a search, in our DFT code, 28 runs (173 to 174 atoms): 151 to 1,942 s each on 4 vCPUs (AMD EPYC, Intel Xeon).", "relaxations with a learned potential, and not DFT, 2 runs (173 atoms): 5 s each on one shared H100.", "r²SCAN relaxation and single point, in our DFT code, 3 runs (173 atoms): 162 to 369 s each on 8 vCPUs (AMD EPYC).", "single points in HSE06, DD-PBE0, HISS, with the search for lower states, in our DFT code, 3 runs (173 atoms): 41 to 143 s each on one H100.", "HSE06 relaxation and single point, in our DFT code, 3 runs (173 atoms): 23 to 61 s each on one H100.", "the molecule O₂ in each method, in our DFT code (2 atoms): 68 s on one H200.", "r²SCAN force constants by finite differences, in our DFT code (174 atoms): 675 s on 8 vCPUs (Intel Xeon).", "rough r²SCAN relaxations of a search, in our DFT code (174 atoms): 8 s on one H200.", "r²SCAN relaxation and single point, in our DFT code (174 atoms): 13 s on one H100.", "single points in HSE06, DD-PBE0, HISS, with the search for lower states, in our DFT code (174 atoms): 50 s on one H200.", "HSE06 relaxation and single point, in our DFT code (174 atoms): 20 s on one H200.", "single points in r²SCAN, HSE06, DD-PBE0, HISS, with the search for lower states, in our DFT code (174 atoms): 117 s on one H200.", "single points in HSE06, with the search for lower states, in our DFT code (174 atoms): 35 s on one H200."]}